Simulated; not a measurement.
{"formula": "NaGeBr3", "space_group": "R3c", "property": "effective masses", "method": {"name": "r²SCAN+rVV10 without spin–orbit coupling or phonons, as the bare bands' conductivity masses, averaged over each edge's carriers at 300 K", "program": "The DFT code and BoltzTraP2 26.3.1", "known_error": "In our tests against HSE06 with spin–orbit coupling, r²SCAN's mean masses were 8% off for the electrons of 12 semiconductors and 13% off for the holes of nine, which were mostly too light."}, "notes": ["A carrier's mass is the harmonic mean over directions.", "The distance to the next band is the least at one k-point, among the states within 0.1 eV of the edge.", "Coordinates of k are in the reciprocal axes of the conventional cell.", "The remaining notes are on the crystal's structure and ground state.", "The gap of a halide in r²SCAN+rVV10 is typically 25 to 35% too narrow, by our tests."], "caution": "The crystal's structure or ground state is in some doubt; see the notes after the results.", "structure": {"cell": {"a": 7.044, "c": 20.654}, "sites": [["Na", "6a", 0, 0, 0], ["Ge", "6a", 0, 0, 0.1947], ["Br", "18b", 0.0095, 0.3571, 0.4228]], "relaxed_in": "r²SCAN+rVV10", "starting_structure": "a calculated one from the Alexandria database"}, "values": {"electron_mass_mₑ": 0.68, "electron_masses_by_direction_mₑ": {"in the ab plane": 0.72, "along c": 0.61}, "electron_density_of_states_mass_mₑ": 1.5, "effective_density_of_conduction_states_at_300_K_per_cm3": 4.6e+19, "conduction_bottom_at": "zone-boundary point k = (0, 0.5, 1)", "distance_to_the_next_conduction_band_eV": 0.0, "hole_mass_mₑ": 0.42, "hole_masses_by_direction_mₑ": {"in the ab plane": 0.44, "along c": 0.39}, "hole_density_of_states_mass_mₑ": 0.4, "effective_density_of_valence_states_at_300_K_per_cm3": 6.4e+18, "valence_top_at": "Γ", "distance_to_the_next_valence_band_eV": 1.64}, "ground_state": {"method": "r²SCAN+rVV10", "program": "dft", "energy_above_hull_meV_per_atom": 19, "magnetic_order": "none"}, "notes_on_the_results": {"notes": ["The remaining notes are on the crystal's structure and ground state.", "Another structure of this formula, one built by analogy with a form of RbGeBr₃, in space group Pna2_1, lies 12 meV per atom below the crystal."]}, "run_times": {"this_property": ["r²SCAN+rVV10 single point with band energies (10 atoms, 50 k-points, bands at 28 k-points): 25 s on 4 vCPUs (Intel Xeon).", "r²SCAN+rVV10 single point with band energies, 5 runs (10 atoms, 50 k-points): from 12 s to 29 s (both of those: bands at 320 k-points) on 16 vCPUs, summing to 96 s.", "BoltzTraP2, band interpolation and Boltzmann transport (10 atoms, 4 bands, 522 irreducible k-points): 11 s on 4 vCPUs (AMD EPYC).", "Together these used 28 vCPU-minutes."]}}